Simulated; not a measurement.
{"formula": "Ba2Pd3AuGe4", "space_group": "P-4m2", "property": "Bader charges", "method": {"name": "r²SCAN, with Bader's analysis of the density", "program": "our DFT code", "known_error": "In our tests on over 100 crystals, our DFT code's and VASP's mean charges of an element differed by 0.01 e in the median, and by about 0.3 e at most, in perchlorates, where our DFT code's match a calculation with all the electrons."}, "notes": ["Sites are numbered by element in the order of the structure's list, and are given only where an element's atoms differ by 0.05 e or more.", "A Bader charge is not an oxidation state: in a salt it's usually smaller, and in an alloy it also counts how the atoms share the space.", "Our own script averages the atoms' charges, and gives any maximum of the density on a bond between two like atoms of a non-metal or metalloid to those atoms.", "Electrons between the atoms, as in an electride, count as an atom's unless the density has a maximum there.", "The values leave out spin–orbit coupling."], "structure": {"cell": {"a": 4.546, "c": 10.395}, "sites": [["Ba", "2g", 0, 0.5, 0.2546], ["Pd", "1a", 0, 0, 0], ["Pd", "2g", 0, 0.5, 0.6198], ["Au", "1b", 0.5, 0.5, 0], ["Ge", "1c", 0.5, 0.5, 0.5], ["Ge", "1d", 0, 0, 0.5], ["Ge", "2g", 0, 0.5, 0.8756]], "relaxed_in": "r²SCAN", "starting_structure": "a calculated one from the Alexandria database"}, "values": {"mean_charges_e": {"Ba": 1.28, "Pd": -0.62, "Au": -0.71, "Ge": 0.0}, "charges_of_unlike_sites_e": {"Pd1": -0.47, "Pd2": -0.69}, "mean_basin_volumes_Å3": {"Ba": 24.5, "Pd": 21.6, "Au": 23.7, "Ge": 19.3}}, "ground_state": {"method": "r²SCAN", "program": "our DFT code", "energy_above_hull_meV_per_atom": 46, "magnetic_order": "none"}, "run_times": {"this_property": ["Our DFT code, r²SCAN single point with Bader charges (10 atoms, 432 k-points): 55 s on 4 vCPUs (Intel Xeon)."]}}